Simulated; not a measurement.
{"property": "binding energies and charge levels of a defect pair", "host": "α-Al₂O₃", "formula": "Al2O3", "space_group": "R-3c", "defect": "Cl on a site of O next to an interstitial O", "symbol": "Cl_O–O_i", "method": "The defects' values and the gaps are calculated by DFT, and not measured. The main ones are the hybrid HSE06's, with PBE0's and r²SCAN's beside them where those were obtained. The program is the DFT code, a plane-wave PAW code, at 420 eV, with one mean-value k-point in each supercell. In every functional the cell is held at r²SCAN's lattice, and the host's sites and the distances between them are r²SCAN's. At each charge r²SCAN relaxed many starts in the small cell (sites, bonds made or broken, spins and random moves), and the best of those in the main cell. HSE06 then relaxed the best few at the charges that might be stable, with further starts where a carrier might settle on one atom. PBE0, whose gap is wider, relaxed HSE06's lowest states again. Charged cells have Kumagai and Oba's correction (Phys. Rev. B 89, 195205), by our own code, with the static permittivity. Band edges are the perfect crystal's in the same functional, a hybrid's from a coarse mesh plus r²SCAN's change to a fine one, and they aren't shifted to the measured gap. As a check of the size, r²SCAN's lowest structures were relaxed again in the large cell. There is no spin–orbit coupling, dispersion term or vibrational energy. Each run's spin is collinear and fixed. Open shells with no net spin were tried only on dangling bonds in a covalent crystal, or where some moments had turned over by themselves. Holes on separate anions were mostly tried only with parallel spins, so their net spin is undecided.", "known_error": "Against 60 measured levels of pairs, most of them in Si and none a deep one in an oxide, this method's HSE06 missed by 0.09 eV on average and by at most 0.42, so close levels or spins may be in the wrong order, and 14 of the 60 came out metastable or at or beyond a band's edge. Against 18 measured binding energies HSE06 missed by 0.21 eV on average and by at most 0.74, nearly always binding too strongly. Other functionals' values weren't checked against measurements. Levels in wide-gap oxides and nitrides are probably less sure, since they move with the share of exact exchange. The large cell moved about 95% of r²SCAN's levels and bindings by 0.09 eV or less, though it tends to move a layered host's further. Searching 61 defects again, with three times the random moves, found a lower state in HSE06 for 5 of them, by 0.2 to 0.5 eV, and at 7 of 183 stable charges.", "definitions": "The two parts are nearest neighbours of their kinds of site, and an interstitial lies beside its partner or on an atom beside it. A binding energy is the separate parts' energy less the pair's, so it's positive where they attract. At a fixed charge the parts share it in the cheapest way that their counted states allow, which may leave a hole (h⁺) or an electron (e⁻) to the crystal. At a given Fermi level each has its own stable charge, and electrons come and go at that level. A neutral defect is the lowest of its neutral state and its charged ones with their carriers given to the crystal, at the band's edge or self-trapped. Each charge has the lowest sites, shape and spin that were found for it, so a level may join states on unlike sites. Levels are thermodynamic. Stable charges, structures and unlabelled values are HSE06's. A level at or just beyond an edge is of a localised state, and may lie inside the real gap, above all where HSE06's is too narrow. Another functional's values are for the same charges, from its own valence band, and may lie outside its own gap. They're left out where no such state was obtained in it, or its lowest isn't counted. A state isn't counted if a carrier has over 30% of its weight spread on the far half of the atoms, so shallow, hydrogen-like levels are missing, and such a donor or acceptor shows as charged across the gap. Nor is one in which the host breaks down at an extreme charge, by joining its anions with more holes than the parts bring or by further atoms leaving their sites, though most that have a milder charge's shape do count, as do most pairs with v_O at +2. Such states weren't searched in full. A state's energy is its cell's less the perfect cell's, with its electrons exchanged at the valence band's top and no reservoir for its atoms. Its nearest atoms are in Å from its middle. An atom's moment is the spin in its share of the cell, which can be a neighbour's dangling bond's. A small v is a vacancy.", "notes_with_values_in_HSE06_unless_they_name_another_method": ["Some of these results are doubtful; see the notes after them."], "band_gap_eV": {"HSE06": 8.11, "PBE0": 8.86, "r2SCAN": 7.14}, "binding_energies": {"at_fixed_charge": [{"reaction": "Cl_O(+1) + O_i(+2) + 2 h⁺ → Cl_O–O_i(+5)", "binding_eV": {"HSE06": 0.12}}, {"reaction": "Cl_O(+1) + O_i(+1) → Cl_O–O_i(+2)", "binding_eV": {"HSE06": 0.06, "PBE0": 0.06, "r2SCAN": 0.05, "r2SCAN_in_the_large_cell": 0.08}}, {"reaction": "Cl_O(+1) + O_i(0) → Cl_O–O_i(+1)", "binding_eV": {"HSE06": 0.41, "PBE0": 0.41, "r2SCAN": 0.4, "r2SCAN_in_the_large_cell": 0.42}}, {"reaction": "Cl_O(+1) + O_i(-2) → Cl_O–O_i(-1)", "binding_eV": {"HSE06": 1.27, "PBE0": 1.27, "r2SCAN": 1.33}}], "by_fermi_level_in_HSE06": [{"fermi_level": "the valence band's top", "reaction": "Cl_O(+1) + O_i(+2) → Cl_O–O_i(+5) + 2 e⁻", "doubt": "Undecided, since in HSE06 it would move by +1.9 eV with the rearranged states that aren't counted.", "binding_eV": {"HSE06": 0.12}}, {"fermi_level": "mid-gap", "reaction": "Cl_O(+1) + O_i(0) + 2 e⁻ → Cl_O–O_i(-1)", "binding_eV": {"HSE06": 0.85}}, {"fermi_level": "the conduction band's bottom", "reaction": "Cl_O(-1) + O_i(-2) → Cl_O–O_i(-1) + 2 e⁻", "binding_eV": {"HSE06": 0.63}}], "between_neutral_defects_in_HSE06": {"binding_eV": {"HSE06": 4.29}, "with_their_carriers_in_the_crystal": ["Cl_O(+1)"]}}, "stable_charges_in_HSE06": [5, 2, 1, -1], "charge_transition_levels": [{"transition": "(+5/+2)", "above_valence_band_eV": {"HSE06": 0.05, "PBE0": 0.43}, "below_conduction_band_in_HSE06_eV": 8.05}, {"transition": "(+2/+1)", "above_valence_band_eV": {"HSE06": 0.88, "PBE0": 1.26, "r2SCAN": 0.2, "r2SCAN_in_the_large_cell": 0.22}, "below_conduction_band_in_HSE06_eV": 7.23}, {"transition": "(+1/-1)", "above_valence_band_eV": {"HSE06": 3.83, "PBE0": 4.22, "r2SCAN": 2.98}, "below_conduction_band_in_HSE06_eV": 4.27}], "levels_of_metastable_charges_between": [{"transition": "(+5/+4)", "above_valence_band_eV": {"HSE06": 0.34}, "below_conduction_band_in_HSE06_eV": 7.77}, {"transition": "(+4/+3)", "above_valence_band_eV": {"HSE06": 0.03}, "below_conduction_band_in_HSE06_eV": 8.08}, {"transition": "(+1/0)", "above_valence_band_eV": {"HSE06": 4.23, "r2SCAN": 3.25}, "below_conduction_band_in_HSE06_eV": 3.88}, {"transition": "(0/-1)", "above_valence_band_eV": {"HSE06": 3.44, "r2SCAN": 2.71}, "below_conduction_band_in_HSE06_eV": 4.66}], "levels_at_or_just_beyond_an_edge_in_HSE06": [{"transition": "(-1/-3)", "above_valence_band_eV": {"HSE06": 8.25, "PBE0": 8.63, "r2SCAN": 7.53}, "below_conduction_band_in_HSE06_eV": -0.14, "below_conduction_band_in_PBE0_eV": 0.23}], "parts_alone": {"Cl_O": {"stable_charges_in_HSE06": [1, -1], "charge_transition_levels": [{"transition": "(+1/-1)", "above_valence_band_eV": {"HSE06": 7.79, "PBE0": 8.17, "r2SCAN": 7.09, "r2SCAN_in_the_large_cell": 7.08}, "below_conduction_band_in_HSE06_eV": 0.32}], "levels_of_metastable_charges_between": [{"transition": "(0/-1)", "above_valence_band_eV": {"HSE06": 7.27, "PBE0": 7.66, "r2SCAN": 6.64, "r2SCAN_in_the_large_cell": 6.63}, "below_conduction_band_in_HSE06_eV": 0.84}]}, "O_i": {"stable_charges_in_HSE06": [2, 1, 0, -2], "charge_transition_levels": [{"transition": "(+2/+1)", "above_valence_band_eV": {"HSE06": 0.1, "PBE0": 0.47, "r2SCAN": -0.36, "r2SCAN_in_the_large_cell": -0.35}, "below_conduction_band_in_HSE06_eV": 8.01}, {"transition": "(+1/0)", "above_valence_band_eV": {"HSE06": 1.23, "PBE0": 1.6, "r2SCAN": 0.55, "r2SCAN_in_the_large_cell": 0.56}, "below_conduction_band_in_HSE06_eV": 6.88}, {"transition": "(0/-2)", "above_valence_band_eV": {"HSE06": 4.26, "PBE0": 4.64, "r2SCAN": 3.44, "r2SCAN_in_the_large_cell": 3.44}, "below_conduction_band_in_HSE06_eV": 3.84}], "levels_of_metastable_charges_between": [{"transition": "(0/-1)", "above_valence_band_eV": {"HSE06": 4.68, "PBE0": 5.07, "r2SCAN": 3.72, "r2SCAN_in_the_large_cell": 3.72}, "below_conduction_band_in_HSE06_eV": 3.42}, {"transition": "(-1/-2)", "above_valence_band_eV": {"HSE06": 3.84, "PBE0": 4.22, "r2SCAN": 3.16, "r2SCAN_in_the_large_cell": 3.16}, "below_conduction_band_in_HSE06_eV": 4.27}]}}, "states": [{"method": "HSE06", "charge": 5, "stable_for_fermi_levels_eV": [0.0, 0.05], "net_spin_μB": 0, "structure": "One Cl lies between the sites, with 6 O at 1.60 to 2.08 Å and 2 Al at 2.35 to 2.39 Å.", "energy_eV": {"HSE06": -1075.341}, "of_which_Kumagai_Oba_correction_eV": 4.887, "nearest_atoms": ["Cl 0.00 0.00 0.00", "O 0.63 1.20 0.86", "O -1.35 -0.06 0.86", "O 0.72 -1.14 0.86", "O -0.84 -1.42 -1.26", "O -0.81 1.44 -1.26", "O 1.65 -0.02 -1.26", "Al 0.00 0.00 2.35", "Al 0.00 0.00 -2.39"]}, {"method": "HSE06", "charge": 4, "stable_for_fermi_levels_eV": null, "net_spin_μB": 1, "structure": "One Cl lies between the sites, with 5 O at 1.63 to 2.12 Å and 2 Al at 2.32 to 2.35 Å. Its largest moments, in μB, are 0.36 on O, 0.31 on Cl and 0.21 on O.", "energy_eV": {"HSE06": -1075.004}, "of_which_Kumagai_Oba_correction_eV": 3.271}, {"method": "HSE06", "charge": 3, "stable_for_fermi_levels_eV": null, "net_spin_μB": 2, "structure": "One Cl lies on a 4-fold site of O, with 4 Al at 2.17 to 2.31 Å and 8 O at 2.60 to 2.79 Å. One O lies between the sites, with 1 O at 1.29 Å and 1 Al at 1.88 Å. Those two atoms are 2.96 Å apart. Of the host's other atoms, these have drawn apart: Al–O from 1.86 to 2.62 Å. Its largest moments, in μB, are 0.71 on O, 0.61 on O and 0.35 on O.", "energy_eV": {"HSE06": -1074.978}, "of_which_Kumagai_Oba_correction_eV": 1.903}, {"method": "HSE06", "charge": 2, "stable_for_fermi_levels_eV": [0.05, 0.88], "net_spin_μB": 1, "structure": "One Cl lies on a 4-fold site of O, with 4 Al at 2.17 to 2.31 Å and 8 O at 2.61 to 2.78 Å. One O lies 0.99 Å from a 4-fold site of O, with 1 O at 1.31 Å and 1 Al at 1.77 Å. Those two atoms are 2.78 Å apart. Of the host's other atoms, these have drawn apart: Al–O from 1.86 to 2.69 Å. Its largest moments, in μB, are 0.59 on O and 0.18 on O.", "energy_eV": {"HSE06": -1075.185}, "of_which_Kumagai_Oba_correction_eV": 0.96, "nearest_atoms": ["O -0.03 0.68 1.22", "Cl 0.03 -0.68 -1.22", "O 1.24 0.59 0.96", "Al -1.22 0.87 -0.08", "Al -0.86 -2.34 -2.27", "Al 2.01 -0.83 -0.33", "O -1.77 -0.72 0.83", "O -1.63 2.29 0.87", "Al -0.85 0.73 -2.82", "O 0.21 2.10 3.09", "O 0.02 -0.81 3.07", "Al 1.74 2.21 1.87", "Al 1.74 -0.75 2.39"], "next_state_found": {"method": "HSE06", "higher_by_eV": {"HSE06": 0.14}, "net_spin_μB": 1, "structure": "One Cl lies on a 4-fold site of O, with 4 Al at 2.16 to 2.31 Å and 8 O at 2.50 to 2.77 Å. One O lies 0.72 Å from a 4-fold site of O, with 1 O at 1.31 Å and 1 Al at 1.84 Å. Those two atoms are 3.15 Å apart. Of the host's other atoms, these have drawn apart: Al–O from 1.97 to 2.68 Å and Al–O from 1.86 to 2.44 Å. Its largest moments, in μB, are 0.45 on O and 0.38 on O."}}, {"method": "HSE06", "charge": 1, "stable_for_fermi_levels_eV": [0.88, 3.83], "net_spin_μB": 0, "structure": "One Cl lies on a 4-fold site of O, with 4 Al at 2.17 to 2.30 Å and 8 O at 2.65 to 2.80 Å. One O lies 0.82 Å from a 4-fold site of O, with 1 O at 1.39 Å and 2 Al at 1.74 to 1.92 Å. Those two atoms are 2.87 Å apart. Of the host's other atoms, these have drawn apart: Al–O from 1.86 to 2.76 Å.", "energy_eV": {"HSE06": -1074.31}, "of_which_Kumagai_Oba_correction_eV": 0.308, "nearest_atoms": ["O 0.09 0.84 1.16", "Cl -0.09 -0.84 -1.16", "O 1.31 0.20 0.98", "Al -1.26 0.69 0.07", "Al 1.48 1.97 1.84", "Al -1.01 -2.49 -2.23", "Al 1.89 -1.01 -0.29", "O -1.78 2.14 0.92", "Al -0.98 0.60 -2.72", "O 0.01 1.99 3.21", "O 0.54 3.31 0.94"], "next_state_found": {"method": "HSE06", "higher_by_eV": {"HSE06": 0.06}, "net_spin_μB": 0, "structure": "One Cl lies on a 4-fold site of O, with 4 Al at 2.15 to 2.29 Å and 8 O at 2.64 to 2.78 Å. One O lies 0.73 Å from a 4-fold site of O, with 1 O at 1.42 Å and 2 Al at 1.84 to 1.92 Å. Those two atoms are 2.67 Å apart. Of the host's other atoms, these have drawn apart: Al–O from 1.97 to 2.66 Å."}}, {"method": "HSE06", "charge": 0, "stable_for_fermi_levels_eV": null, "net_spin_μB": 1, "structure": "One Cl lies on a 4-fold site of O, with 4 Al at 2.16 to 2.31 Å and 8 O at 2.63 to 2.79 Å. One O lies 0.96 Å from a 4-fold site of O, with 3 Al at 1.81 to 1.98 Å and 3 O at 1.86 to 2.32 Å. Those two atoms are 2.63 Å apart. Of the host's other atoms, these have drawn apart: Al–O from 1.97 to 2.92 Å. Its largest moments, in μB, are 0.48 on O and 0.46 on O.", "energy_eV": {"HSE06": -1070.084}, "of_which_Kumagai_Oba_correction_eV": 0}, {"method": "HSE06", "charge": -1, "stable_for_fermi_levels_eV": [3.83, 8.11], "net_spin_μB": 0, "structure": "One Cl lies on a 4-fold site of O, with 4 Al at 2.12 to 2.44 Å and 6 O at 2.56 to 2.72 Å. One O lies between the sites, with 4 Al at 1.82 to 1.90 Å and 3 O at 2.13 to 2.31 Å. One O lies between the sites, with 4 Al at 1.86 to 1.92 Å and 3 O at 2.13 to 2.26 Å. A 4-fold site of O is empty, 5.08 Å from the Cl, 1.06 Å from the O and 1.14 Å from the O. Of the host's other atoms, these have drawn apart: Al–O from 1.97 to 2.59 Å.", "energy_eV": {"HSE06": -1066.642}, "of_which_Kumagai_Oba_correction_eV": 0.018, "nearest_atoms": ["Cl -1.77 -1.05 3.22", "O 0.09 0.15 -0.16", "O 1.00 0.71 -2.00", "Al 1.36 1.55 -0.39", "Al -0.85 0.31 -1.79", "Al -0.73 0.27 1.45", "Al 1.47 -1.04 -2.48", "Al 1.38 -1.13 0.32", "Al 1.34 1.51 -3.72", "Al -3.61 -1.11 4.28", "Al -0.86 -2.80 2.33", "O 2.56 0.16 -3.42", "O -0.22 -1.51 1.23", "Al -0.94 0.45 4.66", "O -0.46 1.72 -3.42", "O -0.09 1.92 1.31", "O 2.14 0.40 1.11", "O -0.26 -0.97 -3.22", "O 2.82 -1.05 -1.06", "O 0.68 -2.30 -1.08", "O -1.92 -1.12 -1.06", "O 3.11 1.77 -1.05"], "next_state_found": {"method": "HSE06", "higher_by_eV": {"HSE06": 0.1}, "net_spin_μB": 0, "structure": "One O lies between the sites, with 4 Al at 1.84 to 2.00 Å and 3 O at 2.18 to 2.27 Å. One Cl lies on a 4-fold site of O, with 4 Al at 2.17 to 2.31 Å and 8 O at 2.61 to 2.79 Å. One O lies between the sites, with 4 Al at 1.81 to 2.11 Å and 3 O at 2.18 to 2.28 Å. A 4-fold site of O is empty, 1.14 Å from the O, 2.55 Å from the Cl and 1.11 Å from the O."}}, {"method": "HSE06", "charge": -2, "stable_for_fermi_levels_eV": null, "net_spin_μB": 1, "structure": "One Cl lies on a 4-fold site of O, with 4 Al at 2.19 to 2.53 Å and 7 O at 2.63 to 2.79 Å. One O lies between the sites, with 4 Al at 1.88 to 1.92 Å and 4 O at 2.16 to 2.39 Å. Those two atoms are 2.79 Å apart. Of the host's other atoms, these have drawn together: Al–Al from 3.22 to 2.63 Å and Al–Al from 3.85 to 2.83 Å. Of the host's other atoms, these have drawn apart: O–Al from 1.97 to 2.93 Å and Al–O from 1.97 to 3.30 Å. Its largest moments, in μB, are 0.35 on Al.", "energy_eV": {"HSE06": -1058.122}, "of_which_Kumagai_Oba_correction_eV": 0.283}, {"method": "HSE06", "charge": -3, "stable_for_fermi_levels_eV": null, "net_spin_μB": 0, "structure": "One O lies between the sites, with 4 Al at 1.80 to 2.17 Å and 3 O at 2.25 to 2.33 Å. One O lies between the sites, with 4 Al at 1.79 to 1.96 Å and 3 O at 2.22 to 2.30 Å. One Cl lies on a 4-fold site of O, with 4 Al at 2.14 to 2.41 Å and 7 O at 2.55 to 2.77 Å. A 4-fold site of O is empty, 1.26 Å from the O, 1.25 Å from the O and 2.81 Å from the Cl. Of the host's other atoms, these have drawn together: Al–Al from 3.50 to 2.57 Å and Al–Al from 2.79 to 2.30 Å. Of the host's other atoms, these have drawn apart: Al–O from 1.97 to 3.00 Å, Al–O from 1.97 to 2.91 Å and Al–O from 1.97 to 2.69 Å.", "energy_eV": {"HSE06": -1050.15}, "of_which_Kumagai_Oba_correction_eV": 0.9}], "search": {"charges_tried": [-5, -4, -3, -2, -1, 0, 1, 2, 3, 4, 5, 6, 7], "r2SCAN_relaxations_in_the_small_cell": 817, "r2SCAN_relaxations_in_the_main_cell": 103, "HSE06_relaxations": 53}, "host_crystal": {"lattice": "relaxed in r²SCAN", "primitive_cell_Å": ["-4.7587 0.0000 0.0000", "2.3794 -4.1212 0.0000", "-2.3794 1.3737 4.3315"], "atoms_Å": ["Al -4.7587 0.0000 1.9243", "Al 0.0000 -2.7474 2.4072", "Al -2.3794 -1.3737 0.2415", "Al -2.3794 -1.3737 4.0901", "O -3.3008 0.0000 3.2487", "O -1.4579 -2.7474 1.0829", "O -3.1083 -2.8586 3.2487", "O -1.6504 0.1112 1.0829", "O -0.7289 -1.2626 3.2487", "O -4.0298 -1.4849 1.0829"], "static_permittivity_in_r2SCAN_xx_yy_zz": [9.3, 9.3, 11.3], "supercells": {"small": {"atoms": 80, "nearest_image_Å": 9.5}, "main": {"atoms": 190, "nearest_image_Å": 12.7, "matrix": [[-2, -3, -1], [0, 2, -1], [3, 0, -1]], "k_point": [0.23, -0.23, -0.25]}, "large": {"atoms": 380, "nearest_image_Å": 16.1}}}, "notes_on_the_results": {"notes_with_values_in_HSE06_unless_they_name_another_method": ["Cl_O–O_i(+5) is metastable: in r²SCAN the same atoms are 3.35 eV lower as another defect, which isn't counted and wasn't itself searched. There: One Al lies between the sites, with 6 O at 1.84 to 1.98 Å, 1 Al at 2.40 Å and 1 Cl at 2.46 Å. One Al lies between the sites, with 6 O at 1.80 to 2.06 Å. One Cl lies 0.84 Å from a 6-fold site of Al, with 3 O at 1.52 Å and 1 Al at 2.46 Å. A 6-fold site of Al is empty, 4.27 Å from the Al, 1.49 Å from the Al and 1.81 Å from the Cl.", "Cl_O–O_i(+5) is simply an interstitial Cl, since the O has taken the site back, so its binding is the gain from that exchange.", "Cl_O–O_i(+5) has a charge correction of 4.9 eV, so its energy is less sure.", "Cl_O–O_i(+5) fits a point charge poorly, so its correction may be off by 0.2 eV, by a rough estimate.", "Cl_O–O_i(+3) has a state in which atoms of the host have joined or left their sites, which isn't counted, whether the host or a guest holds the further holes. It would lie under the less positive charges for a Fermi level below 1.61 eV.", "Cl_O–O_i(+4) has a state in which atoms of the host have joined or left their sites, which isn't counted, whether the host or a guest holds the further holes. It would lie under the less positive charges for a Fermi level below 0.47 eV.", "Cl_O(-1) has more of the host's atoms off their sites than at +1, so its further carriers may be held by the rearranged host as much as by the defect.", "O_i(+2) has another spin within 0.1 eV, so its spin is undecided.", "O_i(+2) has a state in which atoms of the host have joined or left their sites to take the further holes, which isn't counted. It would lie under the less positive charges for a Fermi level below 0.34 eV. The state that is given lies 0.24 eV above it."]}, "run_times": ["search of many r²SCAN relaxations, four at a time, in the small cell, 18 runs (80 to 81 atoms): 487 to 1,337 s each on 16 vCPUs (AMD EPYC, Intel Xeon).", "r²SCAN relaxation, in the main cell, 104 runs: 32 to 228 s each on 8 vCPUs (AMD EPYC, Intel Xeon).", "HSE06 band edges, in the primitive cell (10 atoms): 9 s on 32 vCPUs (AMD EPYC).", "r²SCAN band edges, in the primitive cell, 2 runs (10 atoms): 8 to 29 s each on 32 vCPUs (AMD EPYC).", "HSE06 relaxation, in the main cell, 54 runs: 5 to 18 s each on one H100.", "r²SCAN relaxation, in the large cell: 32 s on 32 vCPUs (AMD EPYC).", "r²SCAN relaxation, in the large cell, 5 runs: 6 to 9 s each on one H100.", "PBE0 relaxation, in the main cell, 6 runs: 6 to 10 s each on one H100.", "PBE0 band edges, in the primitive cell (10 atoms): 10 s on 32 vCPUs (AMD EPYC)."]}